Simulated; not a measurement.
{"formula": "Ba2GeO4", "space_group": "P2_1/c", "property": "dielectric response", "method": {"name": "r²SCAN perturbation theory, at 0 K", "program": "dft", "known_error": "In our tests against measurements, in r²SCAN, electronic permittivities of main-group and closed-shell compounds were typically 4% too high (65 crystals), and static ones under 20 were 4% off (85, mostly measured at room temperature)."}, "notes": ["The indices and the reflectance, at normal incidence, hold well below the gap and above the vibrations, and the polarisability is by Clausius and Mossotti's relation. A single permittivity is a mean over directions, and the single index and the reflectance follow from the mean electronic permittivity. The principal indices are listed lowest first, and the birefringence is their spread.", "Tensors have x along a and y in the plane of a and b, and a Born tensor is that of the atom at its site's listed position, with a row for each direction of the field. An element's sites are numbered in the structure's order.", "The listed frequencies are harmonic, at Γ and transverse, with each degenerate set given once. Stability away from Γ wasn't calculated.", "The remaining notes are on the crystal's structure and ground state.", "The gap in r²SCAN is typically 20 to 30% too narrow, by our tests."], "values": {"static_permittivity": 16.6, "electronic_permittivity": 3.45, "ionic_permittivity": 13.2, "refractive_index": 1.86, "principal_refractive_indices": [1.839, 1.85, 1.884], "birefringence": 0.045, "reflectance_below_the_gap": 0.09, "electronic_polarisability_Å3_per_formula_unit": 12.8, "static_permittivity_tensor": [[17.7, 0, -2.3], [0, 12.8, 0], [-2.3, 0, 19.3]], "electronic_permittivity_tensor": [[3.41, 0, 0.02], [0, 3.55, 0], [0.02, 0, 3.39]], "born_charges_e": [{"site": "Ba1", "mean": 2.73, "tensor": [[2.59, -0.06, -0.06], [-0.01, 2.75, -0.07], [-0.01, -0.13, 2.87]]}, {"site": "Ba2", "mean": 2.72, "tensor": [[2.65, 0.04, 0.05], [0.03, 3.06, 0.01], [0, 0.05, 2.46]]}, {"site": "Ge", "mean": 2.97, "tensor": [[3.07, 0.02, 0.04], [0.02, 3.05, 0.02], [0.08, 0, 2.78]]}, {"site": "O1", "mean": -2.11, "tensor": [[-2.41, -0.26, 0.27], [-0.22, -2.06, 0.14], [0.28, 0.11, -1.87]]}, {"site": "O2", "mean": -2.13, "tensor": [[-1.95, 0.11, 0.09], [0.1, -2.0, -0.24], [0.05, -0.23, -2.44]]}, {"site": "O3", "mean": -2.09, "tensor": [[-1.6, 0.1, 0.04], [0.09, -2.93, 0.08], [0.06, 0.08, -1.73]]}, {"site": "O4", "mean": -2.1, "tensor": [[-2.36, -0.16, -0.43], [-0.12, -1.86, -0.15], [-0.47, -0.08, -2.08]]}], "infrared_active_frequencies_cm-1": [48, 57, 68, 77, 83, 98, 101, 106, 107, 114, 126, 131, 143, 149, 152, 154, 163, 165, 173, 175, 188, 281, 285, 296, 319, 330, 333, 338, 347, 375, 388, 679, 700, 701, 712, 732, 739, 761, 763], "permittivity_that_each_adds": [0.01, 0.74, 0.01, 3.17, 0.0, 0.03, 0.01, 2.08, 0.01, 0.04, 0.72, 0.43, 0.36, 0.55, 0.85, 0.75, 0.46, 1.07, 0.03, 0.03, 0.02, 0.01, 0.01, 0.0, 0.17, 0.24, 0.01, 0.38, 0.41, 0.02, 0.02, 0.15, 0.0, 0.16, 0.09, 0.03, 0.09, 0.0, 0.01], "other_optical_frequencies_cm-1": [52, 56, 69, 71, 74, 86, 86, 91, 91, 98, 113, 116, 122, 136, 138, 144, 148, 154, 154, 167, 170, 183, 184, 192, 278, 300, 306, 309, 349, 362, 363, 365, 384, 410, 667, 677, 704, 704, 727, 739, 753, 757], "highest_polar_longitudinal_frequency_cm-1": 798}, "measured": ["Measured on Ba2GeO4 (orthorhombic, Pnma): refractive index 1.87 (at 589 nm, greatest principal value).", "Measured on Ba2GeO4 (orthorhombic, Pnma): refractive index 1.83 (at 589 nm, least principal value)."], "structure": {"cell": {"a": 6.01, "b": 7.61, "c": 11.832, "beta": 118.13}, "sites": [["Ba", "4e", 0.0355, -0.0012, 0.3028], ["Ba", "4e", 0.3192, 0.658, 0.5793], ["Ge", "4e", 0.336, 0.2209, 0.5805], ["O", "4e", 0.1459, 0.1805, 0.1399], ["O", "4e", 0.231, 0.1826, 0.9269], ["O", "4e", 0.299, 0.5074, 0.073], ["O", "4e", 0.3457, 0.7222, 0.3249]], "relaxed_in": "r²SCAN", "starting_structure": "a calculated one from the Alexandria database"}, "ground_state": {"method": "r²SCAN", "program": "dft", "energy_above_hull_meV_per_atom": 0, "magnetic_order": "none"}, "notes_on_the_results": {"notes": ["Of the 13.2 that the ions add to the mean permittivity, 3.17 comes from the vibration at 77 cm⁻¹ (kinetic energy 47% Ba, 42% O and 11% Ge), 2.08 from that at 106 cm⁻¹ (47% O, 40% Ba and 12% Ge) and 1.07 from that at 165 cm⁻¹ (54% O, 29% Ge and 18% Ba). The lowest vibration that adds 0.1 or more is at 57 cm⁻¹ (65% Ba, 19% Ge and 17% O), and adds 0.74. The polar vibrations' mean frequency, weighted by what each adds and taken over inverse squares, is 104 cm⁻¹.", "The lowest optical vibration's kinetic energy is 64% Ba, 25% O and 11% Ge, and the highest one's 95% O.", "The structure's symmetry forbids piezoelectricity."]}, "run_times": {"this_property": ["r²SCAN DFPT Γ-point phonons, permittivity and Born charges with their ground state (28 atoms, 24 k-points, further k-points of its own for the field's response): 2.0 min on 16 vCPUs (AMD EPYC)."]}}